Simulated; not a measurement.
{"formula": "MgGeSb2", "space_group": "I-42d", "property": "point defect", "of": {"defect": "Mg vacancy"}, "method": {"name": "r²SCAN+rVV10 supercell at one k-point, searched from several starting structures in PBEsol, corrected for its size, and set against HSE06's band edges", "program": "VASP 6.6.1, with our DFT code for the band edges and the permittivity, and pydefect 0.10.1 for the correction"}, "notes": ["Charges from +2 to −2 were calculated, in a supercell of 48 atoms whose images lie 11.8 Å apart. There, at one mean-value k-point, away from Γ, VASP relaxed 22 defect structures with PBEsol, and then, with r²SCAN+rVV10, the best at each charge that the defect held. A relaxation stops, often at its first step in the second functional, once it is predicted to gain under 4 meV more in the first or 8 meV in the second, and that gain is counted. One that runs out of steps may have up to 50 meV left. The size correction (after Kumagai and Oba) uses a static permittivity of 14.1 to 14.9 by axis.", "At a charge of 0 or above, the vacancy's holes can bond the anions around it in many ways. So further starting structures brought those anions together, or moved one towards the empty site. The most promising new structures, if any, were also relaxed in r²SCAN+rVV10, and count where it finds them clearly lower. A still lower one isn't ruled out.", "The remaining notes are on the crystal's structure and ground state.", "Without spin–orbit coupling, a narrow gap in r²SCAN+rVV10 of a compound of Sb, Te, Hg or Tl can be too wide as well as too narrow.", "With spin–orbit coupling a gap in r²SCAN+rVV10 is usually too narrow, so it needn't be nearer the real one than the gap without."], "caution": "Some of these results are doubtful; see the notes after them.", "structure": {"cell": {"a": 6.41, "c": 12.089}, "sites": [["Mg", "4a", 0, 0, 0], ["Ge", "4b", 0, 0, 0.5], ["Sb", "8d", 0.2717, 0.25, 0.125]], "relaxed_in": "r²SCAN+rVV10", "starting_structure": "a calculated one from the Alexandria database"}, "values": {"host_band_gap_eV": 1.0, "stable_charges": [0, -2], "further_charges_may_be_stable": true, "transition_levels": [{"charges": "0/-2", "above_valence_band_eV": 0.21, "below_conduction_band_eV": 0.78}], "formation_energy_with_fermi_level_at_valence_band_top_eV": {"0": 1.48, "-1": 1.73, "-2": 1.91}, "formation_energy_with_fermi_level_in_mid_gap_eV": 0.91, "growth_for_these_energies": {"favours_the_defect": "most", "chemical_potentials_from_elements_at_0_K_eV": {"Mg": -0.82}, "in_equilibrium_with": ["the phases into which the crystal would decompose, in its place", "elemental Sb", "solid Mg₃Sb₂ from the Materials Project"]}, "capture_of_a_carrier": {"charge_before": 0, "captures": "electron", "zero_phonon_line_eV": 0.75, "relaxation_energy_eV": 0.76, "mean_phonon_energy_meV": null, "huang_rhys_factor": null, "classical_barrier_to_nonradiative_capture_eV": null, "emission_peak_if_radiative_eV": null, "emission_width_at_300_K_eV": null}}, "ground_state": {"method": "r²SCAN+rVV10", "program": "our DFT code", "energy_above_hull_meV_per_atom": 94, "magnetic_order": "none"}, "notes_on_the_results": {"notes": ["Aligned by the mean electrostatic potential, HSE06's valence-band top lies 0.16 eV below r²SCAN+rVV10's, and its conduction-band bottom 0.10 eV above r²SCAN+rVV10's, whose gap is 0.73 eV with the supercell's settings. These values leave out spin–orbit coupling, which narrows the ground state's gap by 0.16 eV. Unless it is said below, a deep level stays put while those edges move, so its depth changes by that edge's shift.", "The level (0/−2) takes more than one electron at once, but there the charge −1 lies 0.04 eV higher, so near that a negative U isn't shown.", "At a charge of −2, its 4 nearest Sb (at first 2.81 Å away) move about 0.4 Å inwards. At a charge of 0, one Sb atom nearby moves 2.6 Å, into the empty site, and then has 3 Sb at 2.86 to 2.94 Å and 1 Mg at 3.20 Å.", "These energies put the crystal 94 meV per atom above its competing phases of other formulas, so it is taken as level with them, which narrows the chemical potentials' range or fixes them.", "At a charge of 0 the defect can capture an electron from the conduction-band bottom, which frees 0.75 eV. The atoms then rearrange, by 29.8 amu^½ Å in mass-weighted distance, and give 0.76 eV to phonons, which is more than that, so it gives off no light. An atom moves by 1.5 Å or more, so that distance is too long if a like site lies nearer. By the forces that set off that motion, the phonons' mean energy is 4 meV, and so the Huang–Rhys factor is 195. The two states' parabolas cross 0.00 eV up, which is the classical barrier to capture without light. Any error in HSE06's gap passes into these energies. This capture is at the level (0/−1), 0.25 eV above the valence-band top and 0.75 eV below the conduction-band bottom. That isn't among the levels above, since the state at a charge of −1 misses being stable by 0.04 eV where it comes nearest. In that state, with one unpaired electron, its 4 nearest Sb (at first 2.81 Å away) move about 0.4 Å inwards. One pair of parabolas doesn't describe so long a move, so the phonons' energy, the Huang–Rhys factor and the barrier can't be trusted. In our tests in GaN, this method's emission peaks were 0.15 to 0.9 eV too low.", "With the Fermi level less than 0.04 eV below the conduction-band bottom its energy is below zero, so it would form until it had pushed the Fermi level back. No growth is in equilibrium with so unstable a crystal. Its own atoms' chemical potentials are on average 0.09 eV higher than those that are used, and one element's may be many times that, which would shift the formation energies, but not the levels.", "At a charge of 0 it has in effect become Sb on Mg's site beside a vacancy of Sb. No barrier to that change was calculated, so a plain vacancy may persist, with other levels. Only the nearest neighbours are listed, so longer bonds may be left out."], "on_the_method": {"known_error": "This sort of defect wasn't checked systematically, but donors' levels deeper than 0.1 eV were 0.4 eV from measured ones on average, and anion vacancies' 0.6 eV; formation energies were 0.5 eV off for Schottky and Frenkel pairs, nearly all in halides, and a like calculation of neutral oxygen vacancies was 0.8 eV off."}}, "run_times": {"this_property": ["Our DFT code, r²SCAN single point, 2 runs (8 atoms): 8 s (36 k-points) and 11 s (147 k-points) on 4 vCPUs (AMD EPYC).", "Our DFT code, r²SCAN single point with band energies, 2 runs (8 atoms, 5×5×5 k-mesh): 9 s (bands at 7 k-points) and 21 s (bands at 61 k-points) on 4 vCPUs (AMD EPYC).", "Our DFT code, HSE06 single point with band energies (8 atoms, 75 k-points, bands at 3 k-points): 64 s on 16 vCPUs (AMD EPYC).", "Our DFT code, r²SCAN single point with band energies (8 atoms, 75 k-points, bands at 4 k-points): 7 s on 4 vCPUs (AMD EPYC).", "Our DFT code, r²SCAN DFPT Γ-point phonons, permittivity and Born charges with their ground state (8 atoms, 147 k-points, further k-points of its own for the field's response): 59 s on 16 vCPUs (AMD EPYC).", "pydefect, finite-size charge corrections, 19 runs: 2 to 3 s each on 4 vCPUs (AMD EPYC), summing to 53 s.", "Its runs, timed or not, include those on the perfect crystal, and any on an element, but not those behind its hull of competing phases."]}}